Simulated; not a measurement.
{"film": "amorphous Ga–Zn oxide (Ga:Zn = 1:1)", "defect": "one N in place of an O", "series": "N atoms in place of O in amorphous Ga–Zn oxide (Ga:Zn = 1:1), from site to site", "method": "Plane-wave PAW DFT in our DFT code, at the one k-point (¼, ¼, ¼) and at the film's own fixed lattice. r²SCAN found the structures, with the middle of a smooth cutoff at 330 eV in the searches and then at 540 eV. HSE06, DD-PBE0 and HISS are single points at those structures, at 510 eV. DD-PBE0 has 1/ε∞ = 0.306 of exact exchange, by the film's calculated ε∞, and HISS is a double range-separated hybrid. An even number of electrons was relaxed without spin, and then tested for a lower magnetic state in r²SCAN, but not in the hybrids. \"HSE06, relaxed\" is no single point, but has each structure converged again in HSE06. At each charge DFT relaxed starting structures about the site. Where a first round of those gave a form of the wanted sort, with an even number of electrons, a learned potential proposed more. The lowest form of that sort was taken, which needn't be the lowest in the cell. Where hops were searched, it then settled, step by step, into any lower minimum that it reaches with its charge kept, either over less than 0.2 eV or, if that minimum is no hop away, by a way no higher than its lowest hop. The film wasn't annealed about it. At −1 it's the ion N³⁻ at the chosen O's site, or within 2.5 Å of it. At 0 that N has one hole, and at +1 it's bonded to a neighbouring O, wherever the two then lie. A lone N with two holes, or one that is bonded to several O, wasn't searched. A single hole counts as trapped if two atoms have at least 0.45 of its spin in r²SCAN, by Hirshfeld's moments. r²SCAN tends to spread a hole, and to distort the film too little about it. It may find none where a hybrid would, and the hybrids' single points may bind one too weakly. That, or a missed form, would make the correlation energy U too low. A formation energy has the Fermi level at the same method's conduction edge, counts N from ½N₂ and O from ½O₂ at rest, and has Kumagai and Oba's correction for a charge's images. A level (q/q′) is the Fermi level at which those charges' lowest forms tie. Unless they say otherwise, levels are counted from the same method's conduction edge in the perfect cell, with its atoms at rest, so a positive one is in the band. The valence edge is that cell's highest filled level, and a level under it means that the holes would rather be in the band. Two charges' forms may lie at different places, and what is calculated from both then includes the energy of that move. The edges are from a 2×2×2 mesh through Γ. Electrons that spread over more than a quarter of the atoms are the band's, and give no value. Atoms' charges and spins, lengths and harmonic wavenumbers are r²SCAN's, the last with all but the defect's own atoms held. A free energy adds the ideal gases, those atoms' modes and an O₂'s spin states, less the chosen O's three modes for each O of the film that those atoms include or replace, and no other change in the film's vibrations or edges. To see whether the glass itself had relaxed, each of r²SCAN's forms was undone and relaxed, which can miss a gain. A form one hop away wasn't, and may include one. It's the end of a hop that was recorded, and others may end lower. In, Ga and Zn count as bonded to O, F or N within 2.65, 2.35 and 2.5 Å, and to Cl within 0.35 more. Two anions are bonded within 2.1 Å, or 2.3 with Cl. A metal's count of O leaves out an added O₂. Its bond to O is broken or made if it passes that length by 0.15 Å on both sides. Coordinates are in Å from the middle of the defect's anions, or from the O that has most of a lone hole, as are a form's distances to the chosen site and to other forms. The film's change leaves out any atom that is added or taken out, with its bonds.", "film's_making": "The film is modelled by 8 cubic, periodic and stoichiometric cells of 162 atoms, with no surface and no hydrogen of their own. A learned potential cooled each from a melt, at 10 K/ps from 1,900 to 700 K, at no pressure. r²SCAN relaxed the cells to zero pressure, though a cube keeps a shear stress of about 1 GPa, and aged them: it put a vacancy (neutral, and +2) or a proton at each O, or a hydride beside each metal atom, relaxed, undid that and relaxed again, and kept any form that was over 0.04 eV lower with no O–O or metal–metal bond. A wider search can still find lower ones. A sputtered or ALD film isn't made so, and its structure may differ.", "known_errors": "At 30 sites of ten such defects in three compositions, r²SCAN's search was repeated with up to twice the starts and other random shakes. Of their 55 forms, 51 kept their energy within 0.05 eV. The other four differed by 0.3 to 0.5 eV (20 to 35% of r²SCAN's mean gap), two each way, so a search can miss a lower form. In cells four times as large, relaxed again in r²SCAN at the lower cutoff and with no new search, 55 formation energies moved by 0.13 eV, and 39 levels by 0.12 (root mean squares; both about 9% of that gap). Those of charged added O, of two holes and of two trapped electrons moved by up to 0.5. At the same structures, 16 r²SCAN levels differed in VASP by 0.04 eV, and 47 formation energies by 0.08 (root mean squares; 3 and 6% of that gap). From each method's conduction edge, 27 two-electron levels of added O, and of N, F or Cl in an O's place, lay on average 0.60 eV higher in r²SCAN than in the RPA with G₀W₀'s edge, and 0.42 higher in HSE06 (20 and 14% of G₀W₀'s gap). DD-PBE0's and HISS's differed from the RPA's by 2 and 4% of it (root mean squares).", "lab_check": "No energy or level of this defect in an amorphous film was compared with a measurement, so those and their trends with composition are unchecked. In crystals, the enthalpies of making Zn₃N₂, GaN and InN from their metals' oxides and N₂, with O₂ given off, were compared with measured ones, at 298 K and with r²SCAN's harmonic modes. HSE06's were 8% too low (0.39 eV for each N; a root mean square), which misses our bar of 0.2 eV, DD-PBE0's 8%, r²SCAN's 6% and HISS's 3%. HSE06's changes between metals were off by 22% of the measured changes, within our bar of 50%. In crystalline ZnO, the (0/−1) level's depth under the conduction edge was compared with a measured optical threshold. HSE06's was 45% too shallow (0.95 eV), which misses our bar of 0.3 eV, r²SCAN's 72%, DD-PBE0's 30% and HISS's 27%, though a threshold can overstate a level's depth. There HSE06 puts most of the neutral form's hole on N, as is observed. The level's change between oxides is unchecked. HSE06's gap of amorphous InGaZnO₄ is 21% under measured ones, and DD-PBE0's and HISS's are 8 to 9% over.", "cell": {"atoms": "Ga36 Zn36 O90", "side_Å": 12.64, "film's_density_g/cm³": 5.17}, "site": "cell 4, site 148 (Ga2Zn2), an O that was chosen at random, apart from its cell's others", "that_O_in_the_perfect_film": {"its_metals_(and_how_many_O_each_has)": "Ga at 1.85 Å (4 O), Ga at 1.89 Å (5 O), Zn at 2.12 Å (4 O), Zn at 2.25 Å (5 O)", "Bader_charge_e": -1.33, "electron's_potential_energy_over_the_mean_at_O_eV": -0.04, "atoms_within_3.5_Å_of_it_xyz": "O 0.00 0.00 0.00; Ga 0.71 -0.82 -1.50; Ga -1.42 1.12 0.53; Zn 0.65 -1.57 1.26; Zn 1.60 1.03 1.19; O -0.12 1.90 1.73; O 1.18 -2.33 -0.49; O -2.78 0.49 -0.64; O 2.42 -0.74 1.48; O 1.79 0.35 -2.51; O 2.33 2.21 -0.22; O -0.33 -1.27 -2.95; O -2.34 0.53 2.16; O -0.30 -1.95 2.82; Zn 1.57 2.35 -2.00"}, "cell's_gap_eV": {"r²SCAN": 1.6, "HSE06": 2.83, "DD-PBE0": 4.1, "HISS": 3.76, "HSE06, relaxed": 2.86}, "calculated_static_permittivity_in_the_correction": 10.8, "charges": [{"charge": "+1", "starting_structures": "33, of which 3 shared their charge with a band, or had no bond to hold it", "it_is": "N bonded to an O", "bonds": ["O–N at 1.560 Å"], "its_anions": [{"atom": "O", "its_metals_(and_how_many_O_each_has)": "Zn at 2.00 Å (4 O), Zn at 2.12 Å (4 O), Zn at 2.22 Å (5 O), Zn at 2.44 Å (5 O)", "Bader_charge_e": -0.88}, {"atom": "N", "its_metals_(and_how_many_O_each_has)": "Ga at 1.91 Å (3 O), Ga at 2.06 Å (4 O), Zn at 2.06 Å (5 O)", "Bader_charge_e": -0.93}], "from_the_chosen_site_Å": 1.58, "film's_change": {"furthest_move": "O by 1.08 Å", "move_over_0.5_Å": "4 O and 4 Zn", "bonds_broken": "3 Zn–O", "bonds_made": "3 Zn–O"}, "atoms_within_3.5_Å_xyz": "O 0.56 0.53 -0.10; N -0.56 -0.53 0.10; Zn 0.19 -0.60 2.02; Ga -0.37 -1.79 -1.33; Zn 0.36 1.24 -1.96; Ga -2.37 0.29 0.62; O -1.25 1.12 1.94; Zn 0.27 2.25 1.27; Zn 2.63 0.08 -0.15; O 0.70 -0.72 -2.51; O 1.54 1.04 2.47; O -1.43 1.82 -2.28; O 1.27 -2.30 1.93; O -0.11 -3.38 -0.29; O -0.30 3.40 -0.27", "its_own_atoms'_wavenumbers_cm⁻¹": [738, 669, 446, 430, 345, 287], "formation_energy_eV": {"r²SCAN": 6.25, "HSE06": 6.55, "DD-PBE0": 7.17, "HISS": 7.25, "HSE06, relaxed": 6.55}, "of_which_the_images'_correction_in_r²SCAN_eV": 0.16, "to_add_for_a_free_energy_eV": {"against": "1 bar of N₂ and 0.2 bar of O₂"}}, {"charge": "0", "starting_structures": "8, of which 1 shared their charge with a band, or had no bond to hold it", "its_anions": [{"atom": "N", "its_metals_(and_how_many_O_each_has)": "Ga at 1.90 Å (3 O), Ga at 1.91 Å (4 O), Zn at 2.07 Å (3 O), Zn at 2.24 Å (4 O)", "Bader_charge_e": -1.25, "spin": 0.64}], "atoms_with_at_least_0.1_of_the_hole's_spin": [{"atom": "N", "its_metals_(and_how_many_O_each_has)": "Ga at 1.90 Å (3 O), Ga at 1.91 Å (4 O), Zn at 2.07 Å (3 O), Zn at 2.24 Å (4 O)", "Bader_charge_e": -1.25, "spin": 0.64, "is_the_defect's_own_atom": true}], "from_the_chosen_site_Å": 0.08, "film's_change": {"furthest_move": "O by 1.41 Å", "move_over_0.5_Å": "2 O and 2 Zn", "bonds_broken": "3 Zn–O", "bonds_made": "1 Ga–O and 2 Zn–O"}, "atoms_within_3.5_Å_xyz": "N 0.00 0.00 0.00; Ga 0.74 -0.72 -1.59; Ga -1.38 1.26 0.39; Zn 0.57 -1.61 1.17; Zn 1.58 0.85 1.34; O -0.02 2.16 1.50; O 1.19 -2.30 -0.62; O -2.82 0.61 -0.66; O 2.23 1.98 -0.24; O 2.42 -0.92 1.59; O -2.18 0.73 2.16; O 1.86 0.39 -2.64; O -0.24 -1.23 -3.06; O -0.40 -2.10 2.68; Zn -2.16 -1.40 2.31", "formation_energy_eV": {"r²SCAN": 4.51, "HSE06": 4.73, "DD-PBE0": 4.78, "HISS": 4.9, "HSE06, relaxed": 4.7}}, {"charge": "−1", "starting_structures": "25", "it_is": "a nitride ion", "its_anions": [{"atom": "N", "its_metals_(and_how_many_O_each_has)": "Ga at 1.85 Å (3 O), Ga at 1.85 Å (4 O), Zn at 2.01 Å (3 O), Zn at 2.04 Å (4 O)", "Bader_charge_e": -1.62}], "from_the_chosen_site_Å": 0.09, "film's_change": {"furthest_move": "Zn by 0.55 Å", "move_over_0.5_Å": "1 Zn", "bonds_broken": "1 Zn–O", "bonds_made": "1 Zn–O"}, "atoms_within_3.5_Å_xyz": "N 0.00 0.00 0.00; Ga 0.68 -0.75 -1.55; Ga -1.35 1.20 0.40; Zn 0.59 -1.54 1.16; Zn 1.55 0.89 0.99; O -0.05 2.17 1.60; O 1.27 -2.32 -0.62; O 2.44 -0.82 1.48; O -2.90 0.64 -0.59; O 2.30 2.20 -0.30; O -2.23 0.75 2.17; O 1.80 0.41 -2.62; O -0.30 -1.22 -3.05; O -0.29 -1.97 2.78; Zn -2.07 -1.34 2.37", "its_own_atoms'_wavenumbers_cm⁻¹": [841, 552, 385], "highest_filled_Kohn–Sham_level,_where_it's_over_the_valence_edge_and_lies_at_the_defect,_from_the_conduction_edge_eV": {"r²SCAN": -0.9, "HSE06": -1.95, "DD-PBE0": -3.16, "HISS": -2.75, "HSE06, relaxed": -1.98}, "formation_energy_eV": {"r²SCAN": 3.71, "HSE06": 3.42, "DD-PBE0": 2.92, "HISS": 3.17, "HSE06, relaxed": 3.4}, "of_which_the_images'_correction_in_r²SCAN_eV": 0.13, "to_add_for_a_free_energy_eV": {"against": "1 bar of N₂ and 0.2 bar of O₂", "100 °C": -0.04}}], "between_the_charges'_forms_in_r²SCAN_Å": {"+1 and 0": 1.6, "+1 and −1": 1.6, "0 and −1": 0.0}, "levels_from_the_conduction_edge_eV": {"(+1/−1)": {"r²SCAN": -1.27, "HSE06": -1.57, "DD-PBE0": -2.13, "HISS": -2.04, "HSE06, relaxed": -1.57}, "(+1/0)": {"r²SCAN": -1.74, "HSE06": -1.82, "DD-PBE0": -2.39, "HISS": -2.36, "HSE06, relaxed": -1.84}, "(0/−1)": {"r²SCAN": -0.8, "HSE06": -1.31, "DD-PBE0": -1.86, "HISS": -1.72, "HSE06, relaxed": -1.3}}, "those_levels_over_the_valence_edge_eV": {"(+1/−1)": {"r²SCAN": 0.33, "HSE06": 1.26, "DD-PBE0": 1.97, "HISS": 1.72, "HSE06, relaxed": 1.29}, "(+1/0)": {"r²SCAN": -0.14, "HSE06": 1.0, "DD-PBE0": 1.7, "HISS": 1.4, "HSE06, relaxed": 1.02}, "(0/−1)": {"r²SCAN": 0.81, "HSE06": 1.52, "DD-PBE0": 2.24, "HISS": 2.03, "HSE06, relaxed": 1.56}}, "correlation_energy_U,_the_second_electron's_level_less_the_first's_eV": {"r²SCAN": 0.94, "HSE06": 0.52, "DD-PBE0": 0.54, "HISS": 0.63, "HSE06, relaxed": 0.54}, "stablest_of_these_charges_at_the_conduction_edge,_before_any_hop": {"r²SCAN": "−1", "HSE06": "−1", "DD-PBE0": "−1", "HISS": "−1", "HSE06, relaxed": "−1"}, "those_methods_agree_on_it": true, "formation_energy_of_this_site's_bare_vacancy,_before_any_settling_elsewhere,_by_charge_eV": {"+2": {"r²SCAN": 4.5, "HSE06": 4.97, "DD-PBE0": 6.14, "HISS": 6.05, "HSE06, relaxed": 5.0}, "0": {"r²SCAN": 4.09, "HSE06": 3.94, "DD-PBE0": 4.05, "HISS": 4.29, "HSE06, relaxed": 3.93}}, "energy_of_filling_it_from_½N₂,_with_electrons_at_the_conduction_edge_eV": {"from charge 0 to −1": {"r²SCAN": -0.38, "HSE06": -0.52, "DD-PBE0": -1.13, "HISS": -1.12, "HSE06, relaxed": -0.53}, "from charge +2 to −1": {"r²SCAN": -0.79, "HSE06": -1.55, "DD-PBE0": -3.22, "HISS": -2.88, "HSE06, relaxed": -1.6}}, "notes": ["In r²SCAN the level (+1/0) is under the valence edge, so that charge's holes would rather be in the band."], "note_on_the_runs": "A run of rough relaxations has up to four, with the time of all and the steps of the longest.", "run_times": ["rough r²SCAN relaxations of a search, in our DFT code, 39 runs (162 atoms): 113 to 2,088 s each on 4 vCPUs (AMD EPYC, Intel Xeon).", "relaxations with a learned potential, and not DFT, 2 runs (162 atoms): 6 to 9 s each on one shared H100.", "r²SCAN relaxation and single point, in our DFT code, 5 runs (162 atoms): 177 to 621 s each on 8 vCPUs (AMD EPYC, Intel Xeon).", "single points in HSE06, DD-PBE0, HISS, with the search for lower states, in our DFT code, 3 runs (162 atoms): 48 to 92 s each on one H100.", "HSE06 relaxation and single point, in our DFT code, 3 runs (162 atoms): 21 to 42 s each on one H100.", "r²SCAN force constants by finite differences, in our DFT code, 3 runs (162 atoms): 205 to 451 s each on 8 vCPUs (AMD EPYC, Intel Xeon).", "the molecule N₂ in each method, with its modes, in our DFT code (2 atoms): 127 s on 8 vCPUs (AMD EPYC).", "the molecule O₂ in each method, in our DFT code (2 atoms): 79 s on one H200.", "rough r²SCAN relaxations of a search, in our DFT code (162 atoms): 8 s on one H200.", "r²SCAN relaxation and single point, in our DFT code (162 atoms): 13 s on one H200.", "single points in HSE06, DD-PBE0, HISS, with the search for lower states, in our DFT code (162 atoms): 40 s on one H200.", "HSE06 relaxation and single point, in our DFT code (162 atoms): 18 s on one H200.", "single points in r²SCAN, HSE06, DD-PBE0, HISS, with the search for lower states, in our DFT code (162 atoms): 104 s on one H200.", "single points in HSE06, with the search for lower states, in our DFT code (162 atoms): 31 s on one H200."]}